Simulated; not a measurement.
{"formula": "BiZnO2Cl", "space_group": "P2_1/m", "property": "band gap", "method": {"name": "HSE06, without phonons or spin–orbit coupling, but for the values that name the coupling", "program": "dft", "known_error": "In our tests on 56 compounds of Tl, Pb or Bi, HSE06 without spin–orbit coupling missed the measured gap by 0.5 eV on average, and was usually too wide."}, "notes": ["HSE06's band edges were sought on its k-mesh, at points where the ground state's bands lie at or near their edges, and where its own levels pointed to a narrower gap. So a place that symmetry doesn't fix is usually taken from those bands, and is only rough.", "The change that spin–orbit coupling makes to the gap is from HSE06 made self-consistent with it.", "In our tests on 16 gaps under 4 eV, HSE06 with the coupling was 0.2 eV narrower than measured on average, and it can be 1 eV narrower in an ionic crystal.", "Coordinates of k are in the reciprocal axes of the conventional cell."], "structure": {"cell": {"a": 6.048, "b": 4.112, "c": 7.127, "beta": 88.94}, "sites": [["Bi", "2e", 0.2068, 0.25, 0.1161], ["Zn", "2e", 0.0981, 0.25, 0.627], ["O", "2e", 0.0067, 0.25, 0.3632], ["O", "2e", 0.9508, 0.25, 0.8918], ["Cl", "2e", 0.4666, 0.25, 0.7016]], "relaxed_in": "r²SCAN+rVV10", "starting_structure": "a calculated one, made by putting other elements into a structure from the Materials Project or the Crystallography Open Database and relaxing it with the learned potential PET-OMat"}, "values": {"band_gap_eV": 4.62, "gap_type": "indirect", "valence_top_at": "zone-boundary point k = (0.5, 0, 0.5)", "conduction_bottom_at": "Γ", "least_direct_gap_eV": 5.08, "least_direct_gap_at": "near k = (0.32, 0, 0.18)", "band_gap_with_spin_orbit_eV": 4.29, "least_direct_gap_with_spin_orbit_eV": 4.63}, "ground_state": {"method": "r²SCAN+rVV10", "program": "dft", "energy_above_hull_meV_per_atom": 76, "band_gap_eV": 3.87, "band_gap_with_spin_orbit_eV": 3.56, "magnetic_order": "none"}, "run_times": {"this_property": ["HSE06 single point with band energies, 2 runs (10 atoms): 9 s (24 k-points, bands at 3 k-points) and 24 s (45 k-points, bands at 10 k-points) on 16 vCPUs (AMD EPYC).", "HSE06+SOC single point with band energies (10 atoms, 24 k-points, bands at 3 k-points): 88 s on 16 vCPUs (Intel Xeon).", "Together these used 32 vCPU-minutes."]}}